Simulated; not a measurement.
{"formula": "Cr3B4", "space_group": "Immm", "property": "relaxed structure and ground state", "method": {"name": "AM05", "program": "VASP 6.6.1", "in_general": "The crystal is relaxed with density functional theory in VASP, a plane-wave PAW code, using AM05, a GGA functional, with spin. DFT starts from a learned potential's guess (PET-MAD or PET-OMat) where that lies near the starting structure, and from the starting structure too where the guess goes far. A few collinear magnetic orders are tried wherever a moment survives, and the relaxation keeps the starting symmetry unless such an order lowers it. All this is at 0 K, for perfectly ordered crystals, without zero-point energy, spin–orbit coupling, a Hubbard U or long-range dispersion forces. VASP gives the energies, forces and stresses, and our own optimiser moves the atoms and the cell, with the stress corrected for the finite cutoff."}, "structure": {"cell": {"a": 2.919, "b": 2.875, "c": 12.929}, "sites": [["Cr", "2a", 0, 0, 0], ["Cr", "4j", 0.5, 0, 0.1863], ["B", "4i", 0, 0, 0.4336], ["B", "4j", 0.5, 0, 0.3597]], "relaxed_in": "AM05", "starting_structure": "a measured one from the Crystallography Open Database", "before_relaxation": {"space_group": "Immm", "cell": {"a": 2.952, "b": 2.986, "c": 13.02}, "sites": [["Cr", "2a", 0, 0, 0], ["Cr", "4j", 0.5, 0, 0.1861], ["B", "4i", 0, 0, 0.4351], ["B", "4j", 0.5, 0, 0.3607]]}}, "values": {"volume_Å3_per_atom": 7.75, "density_g_per_cm3": 6.1, "formation_energy_eV_per_atom": -0.536, "band_gap_eV": 0.0, "magnetic_order": "none"}, "measured": ["Measured at an unlisted temperature: a = 2.952 Å, b = 2.986 Å and c = 13.020 Å (Acta Chemica Scandinavica, 1961; COD 1511725). The relaxed volume is 5.5% smaller. In the measured cell, the relaxed fractional coordinates put every atom within 0.02 Å of its measured place."], "notes_on_the_results": {"notes": ["Relaxed Cr₃B₄: space group Immm, 7 atoms in the primitive cell, 7.75 Å³ per atom, 6.10 g/cm³", "Neighbours: Cr1 has 12 B (8 at 2.22 and 4 at 2.31 Å) and 8 Cr (4 at 2.82, 2 at 2.87 and 2 at 2.92 Å). Cr2 has 7 B (2 at 2.11, 4 at 2.13 and 1 at 2.24 Å) and 10 Cr at 2.63 to 2.92 Å. B1 has 3 B (1 at 1.72 and 2 at 1.74 Å) and 6 Cr (2 at 2.11 and 4 at 2.22 Å). B2 has 2 B at 1.74 Å (114° apart) and 7 Cr (4 at 2.13, 1 at 2.24 and 2 at 2.31 Å).", "Formation energy: −0.536 eV per atom, from bcc Cr (space group Im-3m) and α-rhombohedral B (space group R-3m).", "Magnetism: no moments. No lower state came from starting with parallel or opposed spins. The first, coarse run had moments, which died in the relaxation.", "Band gap (AM05): none, so it is a metal. The density of states at the Fermi level, averaged over about 0.1 eV, is 0.64 per eV per atom."]}, "run_times": {"this_calculation": ["VASP, AM05 single point, 21 runs: from 17 s (7 atoms, 432 k-points, light settings) to 5.4 min (14 atoms, 240 k-points, spin-polarised, light settings) on 16 vCPUs, summing to 31 min.", "The learned potential PET-OMat, finite-difference Hessian to precondition DFT's relaxation, 3 runs (7 atoms): 10 to 11 s each on 4 vCPUs (AMD EPYC), summing to 32 s.", "VASP, AM05 relaxation, 3 runs (7 atoms): from 92 s (800 k-points, 3 steps) to 2.5 min (384 k-points, spin-polarised, 4 steps) on 16 vCPUs, summing to 6.4 min.", "VASP, AM05 single point with band energies (7 atoms, 800 k-points, bands at 327 k-points): 54 s on 16 vCPUs (AMD EPYC).", "Together these used 10 vCPU-hours."]}}